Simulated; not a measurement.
{"material": "amorphous SiO₂/largely crystalline HfO₂ with an oxide layer of 75% Ra and 25% Ta", "family": "dipole layers between amorphous silica and largely crystalline hafnia", "design": {"dopant": "Ra", "codopant": "Ta", "share": 25}, "added_cations_1e14_per_cm2": {"Ra": 5.44, "Ta": 1.81}, "method": "Learned potentials made this structure. NEP89 quenched the two films, and PET-MAD relaxed them, and then, with every mass set to 25 u, melted the middle of the stack at 5000 K, held it at 3200 K for 4.5 ps, cooled it to 1400 K in 9 ps and then to 100 K, and relaxed it. r²SCAN at 500 eV (PAW, Γ point, dipole correction) then relaxed it for up to 12 steps, towards 0.12 eV/Å. Atoms tagged 0 stayed where the potentials put them, and those tagged 2 moved as one body. The undoped stacks' and crystalline oxides' values were calculated beforehand in the DFT code, with the same PAW files. A threshold shift is the vacuum step of a blank, which is the same stack with a layer of HfO₂, less this stack's.", "check_against_measurements": "This method missed its check: for six elements, differences between mean shifts were 0.32 V off, where 0.25 was allowed and predicting no change gives 0.44. That supports a large change's direction, and not its size. The other quantities are unchecked. No measured shift was compared for Ra.", "limits": "There is no silicon channel, gate metal or fixed charge, and the layer was put at the interface by hand. The potentials have no explicit long-range electrostatics. PET-MAD's energies favour large dipoles more than r²SCAN's do, so it probably exaggerates differences between layers. The slab's free faces can set its gap. The melt's height is fixed by an assumed volume for each oxide, which the added thickness mostly repeats.", "note": "This is one small glass. Its step scatters from glass to glass by 0.6 to 1.2 V, depending on the layer, so only the mean of many is a prediction. A state's shares are as the DFT code divides it among the atoms, and another division would give other shares.", "zero_of_the_shifts": "The blank only adds HfO₂ to HfO₂, which should shift nothing, yet its vacuum step lies 0.26 ± 0.05 V from that of the stack with no layer, for an unknown cause. So the zero of these shifts is unsure by about that much, and those from the blank were mostly more negative than the measured ones.", "threshold_shift_of_all_cells_V": {"mean": -0.951, "standard_error": 0.089, "cells": 128, "mean_from_the_stack_with_no_layer": -0.686}, "r2SCAN": {"vacuum_step_hafnia_less_silica_eV": -1.252, "slab_gap_eV": 3.477, "highest_filled_state_shares": {"O": 0.93, "Si": 0.04, "Hf": 0.0, "Ra": 0.02, "Ta": 0.0}, "lowest_empty_state_shares": {"O": 0.53, "Si": 0.01, "Hf": 0.1, "Ra": 0.22, "Ta": 0.13}, "threshold_shift_V": 0.276, "largest_force_left_eV_per_angstrom": 0.118, "dopants": {"Ra": {"effective_coordination_number": 5.89, "oxygen_bond_angstrom": 2.78, "share_of_its_oxygens_on_Si": 0.23, "share_of_its_oxygens_on_Hf": 0.74}, "Ta": {"effective_coordination_number": 4.45, "oxygen_bond_angstrom": 1.894, "share_of_its_oxygens_on_Si": 0.22, "share_of_its_oxygens_on_Hf": 0.67}}, "Si_O_Si_bridges": 45, "oxygens_on_one_Si": 6, "O_O_bonds": 0}, "structure_from_the_learned_potentials": {"cell_angstrom": [10.5, 10.5, 30.0], "elements": "O O O O O O Si O Si Si Si O O O O O Si Si Si O O O O O O Si Si Si O O O Si O O O O Si O O O O Si O O O O Si Si O O Si Si O O Si O O O O O Si Si Si Si O O O Si O O O Si O O Hf O O Hf O Hf O O O Hf O Hf O O O O Hf O Hf Hf Hf Hf O O O O O O Hf O O O Hf O Hf O O O O Hf O O Hf Hf O O O Hf O O Hf O Hf O O O Hf Hf O O O Hf Hf O O O O Hf O O O Ra Ra O Ra O O O O Ra Ra Ra O O O O Ta O Ta", "tags": "1011100110110100010100100110001000010111100100001000111100111110010101012111221222212211122121112112112221111211222212122112211221112212211122211111111111111111111", "positions_angstrom": [[8.042, 2.522, 9.862], [5.072, 6.774, 6.374], [3.805, 3.9, 10.273], [8.002, 4.345, 11.667], [1.272, 8.224, 11.729], [7.881, 7.636, 6.037], [1.552, 8.604, 6.38], [7.062, 8.088, 10.713], [3.962, 5.446, 9.737], [4.148, 9.952, 6.212], [7.788, 9.486, 10.96], [5.355, 6.201, 9.994], [2.979, 3.093, 6.282], [5.71, 1.225, 13.818], [3.766, 5.393, 8.104], [9.77, 1.144, 8.469], [4.413, 2.364, 6.513], [7.148, 0.728, 13.252], [8.202, 1.289, 8.873], [3.083, 6.287, 10.833], [1.189, 4.68, 7.863], [5.832, 3.13, 6.205], [1.17, 9.201, 14.432], [2.469, 7.542, 7.244], [9.342, 5.638, 5.316], [1.52, 6.681, 11.196], [1.659, 0.011, 13.693], [9.357, 4.074, 5.763], [6.7, 7.83, 8.229], [0.802, 9.751, 7.243], [0.99, 6.747, 9.674], [0.252, 5.694, 8.724], [4.373, 0.968, 5.665], [9.897, 6.681, 7.724], [2.63, 5.498, 5.781], [7.774, 5.824, 9.508], [3.447, 0.871, 8.666], [1.065, 0.209, 12.198], [0.701, 9.811, 9.757], [5.863, 2.68, 11.192], [9.266, 6.619, 11.562], [7.42, 2.819, 6.485], [1.883, 1.278, 8.483], [3.295, 0.18, 13.779], [0.444, 3.66, 5.675], [4.423, 2.023, 8.101], [1.805, 4.212, 6.406], [0.62, 0.262, 8.482], [6.896, 10.067, 12.182], [3.784, 10.035, 7.805], [9.432, 7.019, 6.184], [6.34, 7.835, 6.651], [1.182, 1.362, 14.464], [9.977, 4.722, 9.777], [6.7, 6.986, 9.59], [1.187, 5.812, 12.493], [8.34, 2.939, 5.077], [7.462, 1.465, 7.418], [8.038, 0.217, 14.487], [3.809, 1.109, 10.272], [4.283, 2.516, 10.966], [8.805, 5.407, 10.691], [4.138, 1.553, 13.816], [3.541, 6.37, 6.829], [8.438, 3.956, 7.161], [7.724, 10.436, 9.648], [2.795, 9.296, 5.507], [7.456, 2.887, 11.309], [5.598, 9.187, 6.087], [9.329, 9.419, 11.543], [0.24, 7.899, 5.64], [0.441, 9.533, 11.284], [7.742, 3.168, 22.905], [4.971, 4.051, 18.214], [2.891, 6.645, 20.76], [9.983, 0.64, 16.849], [7.742, 10.17, 22.906], [3.904, 1.415, 23.402], [1.168, 4.135, 15.462], [1.238, 6.664, 24.497], [7.786, 1.417, 24.862], [10.27, 6.666, 23.104], [10.269, 3.166, 23.106], [8.448, 3.188, 20.638], [2.533, 4.914, 24.874], [1.238, 3.164, 24.498], [4.908, 1.545, 17.859], [9.257, 6.876, 18.964], [0.029, 3.11, 20.024], [7.785, 4.916, 24.861], [6.493, 3.163, 24.492], [3.944, 5.072, 21.331], [9.156, 4.915, 23.39], [1.812, 2.707, 20.931], [8.243, 8.376, 17.863], [7.801, 10.084, 20.7], [0.092, 1.414, 24.918], [1.22, 5.577, 20.471], [3.0, 6.593, 16.161], [5.346, 1.413, 24.923], [6.681, 8.802, 19.505], [8.928, 8.398, 21.321], [1.239, 10.163, 24.498], [0.092, 4.915, 24.92], [2.492, 6.668, 22.916], [8.516, 2.427, 18.637], [4.725, 6.752, 17.131], [6.148, 0.747, 20.065], [4.935, 2.458, 19.756], [10.268, 10.164, 23.107], [1.309, 8.227, 20.472], [9.131, 10.006, 19.138], [5.016, 10.164, 23.11], [6.492, 6.663, 24.491], [2.533, 1.418, 24.875], [5.345, 8.413, 24.923], [8.137, 1.043, 16.256], [9.156, 1.415, 23.39], [3.601, 1.414, 21.249], [2.491, 3.169, 22.915], [7.743, 6.668, 22.905], [10.164, 6.867, 20.676], [7.142, 10.107, 17.206], [2.533, 8.416, 24.872], [3.905, 8.414, 23.401], [3.855, 8.383, 21.318], [5.367, 10.036, 18.398], [5.346, 4.914, 24.923], [7.785, 8.416, 24.86], [9.009, 5.076, 21.22], [2.543, 9.922, 20.762], [10.174, 1.315, 18.875], [0.091, 8.413, 24.92], [5.017, 3.164, 23.11], [9.206, 2.815, 15.567], [6.493, 10.163, 24.492], [9.156, 8.414, 23.39], [3.807, 6.638, 18.925], [6.534, 3.57, 20.286], [6.822, 6.939, 17.43], [5.017, 6.663, 23.109], [3.904, 4.914, 23.402], [2.491, 10.17, 22.916], [2.979, 3.168, 19.52], [1.136, 0.846, 20.317], [1.827, 4.889, 17.947], [8.266, 4.814, 17.156], [3.45, 10.005, 19.055], [1.668, 8.911, 16.922], [3.871, 2.466, 15.165], [4.684, 8.707, 17.042], [8.886, 1.313, 21.216], [7.944, 1.93, 12.521], [6.343, 6.295, 20.647], [3.202, 5.158, 13.822], [9.798, 7.33, 13.823], [9.527, 7.976, 16.496], [6.815, 2.631, 16.25], [5.233, 4.928, 15.868], [1.071, 2.33, 17.601], [5.096, 3.15, 16.569], [3.709, 2.475, 12.526], [0.501, 2.462, 15.802]]}, "structure_after_r2SCAN": {"cell_angstrom": [10.5, 10.5, 30.0], "elements": "O O O O O O Si O Si Si Si O O O O O Si Si Si O O O O O O Si Si Si O O O Si O O O O Si O O O O Si O O O O Si Si O O Si Si O O Si O O O O O Si Si Si Si O O O Si O O O Si O O Hf O O Hf O Hf O O O Hf O Hf O O O O Hf O Hf Hf Hf Hf O O O O O O Hf O O O Hf O Hf O O O O Hf O O Hf Hf O O O Hf O O Hf O Hf O O O Hf Hf O O O Hf Hf O O O O Hf O O O Ra Ra O Ra O O O O Ra Ra Ra O O O O Ta O Ta", "tags": "1011100110110100010100100110001000010111100100001000111100111110010101012111221222212211122121112112112221111211222212122112211221112212211122211111111111111111111", "positions_angstrom": [[8.056, 2.513, 9.863], [5.072, 6.774, 6.374], [3.811, 3.901, 10.279], [7.948, 4.335, 11.63], [1.297, 8.217, 11.695], [7.881, 7.636, 6.037], [1.552, 8.604, 6.38], [7.028, 8.093, 10.708], [3.993, 5.438, 9.738], [4.148, 9.952, 6.212], [7.778, 9.482, 10.955], [5.437, 6.102, 9.94], [2.979, 3.093, 6.282], [5.73, 1.245, 13.818], [3.766, 5.393, 8.104], [9.77, 1.144, 8.469], [4.413, 2.364, 6.513], [7.163, 0.711, 13.278], [8.202, 1.289, 8.873], [3.146, 6.363, 10.764], [1.189, 4.68, 7.863], [5.832, 3.13, 6.205], [1.534, 8.858, 14.553], [2.469, 7.542, 7.244], [9.342, 5.638, 5.316], [1.584, 6.678, 11.189], [1.764, -0.226, 13.891], [9.357, 4.074, 5.763], [6.7, 7.83, 8.229], [0.802, 9.751, 7.243], [0.994, 6.736, 9.676], [0.252, 5.694, 8.724], [4.373, 0.968, 5.665], [9.897, 6.681, 7.724], [2.63, 5.498, 5.781], [7.866, 5.885, 9.497], [3.447, 0.871, 8.666], [0.93, 0.064, 12.506], [0.742, 9.946, 9.852], [5.866, 2.615, 11.159], [9.23, 6.572, 11.666], [7.42, 2.819, 6.485], [1.883, 1.278, 8.483], [3.348, 0.157, 13.716], [0.444, 3.66, 5.675], [4.423, 2.023, 8.101], [1.805, 4.212, 6.406], [0.62, 0.262, 8.482], [6.901, 10.074, 12.178], [3.784, 10.035, 7.805], [9.432, 7.019, 6.184], [6.34, 7.835, 6.651], [1.251, 0.907, 14.954], [9.992, 4.723, 9.793], [6.73, 6.977, 9.588], [1.256, 5.783, 12.453], [8.34, 2.939, 5.077], [7.462, 1.465, 7.418], [7.975, 0.134, 14.54], [3.79, 1.118, 10.273], [4.272, 2.52, 10.986], [8.82, 5.402, 10.722], [4.153, 1.544, 13.82], [3.541, 6.37, 6.829], [8.438, 3.956, 7.161], [7.721, 10.432, 9.636], [2.795, 9.296, 5.507], [7.449, 2.858, 11.311], [5.598, 9.187, 6.087], [9.319, 9.374, 11.511], [0.24, 7.899, 5.64], [0.443, 9.532, 11.351], [7.516, 3.113, 23.184], [4.714, 3.999, 18.339], [2.671, 6.556, 21.039], [9.779, 0.441, 17.109], [7.515, 10.114, 23.185], [3.677, 1.359, 23.682], [1.064, 3.83, 15.649], [1.012, 6.608, 24.777], [7.56, 1.361, 25.142], [10.044, 6.61, 23.383], [10.043, 3.11, 23.385], [8.245, 3.161, 20.822], [2.307, 4.859, 25.153], [1.012, 3.108, 24.777], [4.706, 1.464, 18.031], [9.248, 6.868, 19.147], [-0.14, 3.018, 20.347], [7.559, 4.861, 25.14], [6.267, 3.108, 24.771], [3.733, 4.998, 21.637], [8.929, 4.859, 23.669], [1.636, 2.63, 21.189], [7.999, 8.16, 18.082], [7.582, 10.029, 20.939], [-0.134, 1.359, 25.198], [0.994, 5.511, 20.784], [2.882, 6.306, 16.483], [5.12, 1.358, 25.203], [6.478, 8.731, 19.748], [8.7, 8.338, 21.588], [1.013, 10.108, 24.778], [-0.135, 4.86, 25.199], [2.266, 6.612, 23.196], [8.402, 2.478, 18.862], [4.563, 6.411, 17.51], [5.923, 0.676, 20.245], [4.719, 2.41, 19.921], [10.042, 10.108, 23.386], [1.119, 8.18, 20.768], [8.867, 9.969, 19.394], [4.79, 10.109, 23.39], [6.266, 6.608, 24.771], [2.307, 1.362, 25.154], [5.119, 8.358, 25.202], [7.991, 0.851, 16.375], [8.93, 1.359, 23.67], [3.407, 1.339, 21.511], [2.264, 3.113, 23.194], [7.517, 6.612, 23.184], [9.968, 6.829, 20.932], [6.944, 9.94, 17.352], [2.307, 8.361, 25.151], [3.679, 8.358, 23.68], [3.658, 8.316, 21.598], [5.214, 9.913, 18.611], [5.119, 4.858, 25.202], [7.559, 8.36, 25.139], [8.782, 5.04, 21.473], [2.38, 9.858, 21.007], [9.959, 1.235, 19.142], [-0.135, 8.357, 25.199], [4.79, 3.108, 23.39], [9.115, 2.533, 15.674], [6.266, 10.107, 24.772], [8.93, 8.358, 23.669], [3.506, 6.469, 19.22], [6.298, 3.494, 20.496], [6.621, 6.65, 17.988], [4.791, 6.608, 23.388], [3.677, 4.858, 23.681], [2.264, 10.115, 23.195], [2.774, 3.133, 19.775], [0.955, 0.758, 20.551], [1.394, 4.79, 18.219], [8.08, 4.828, 16.798], [3.28, 9.918, 19.281], [1.801, 8.732, 17.179], [3.866, 2.398, 15.199], [4.542, 8.419, 17.398], [8.623, 1.281, 21.464], [7.953, 1.918, 12.536], [6.154, 6.233, 20.892], [3.02, 5.058, 14.106], [9.833, 7.456, 13.875], [8.905, 7.564, 16.494], [6.678, 2.434, 16.467], [5.277, 4.8, 16.044], [0.848, 2.198, 17.872], [4.971, 3.02, 16.726], [3.729, 2.506, 12.554], [0.393, 2.17, 16.043]]}, "run_times": ["melt and quench of 2 cells with the learned potential PET-MAD, 64 runs (163 atoms): 2,093 to 5,482 s each on 4 vCPUs (AMD EPYC, Intel Xeon).", "r²SCAN relaxation, 128 runs (163 atoms): 359 to 2,235 s each on 16 vCPUs (AMD EPYC, Intel Xeon).", "HSE06 single point, 4 runs (163 atoms): 521 to 1,198 s each on 16 vCPUs (AMD EPYC, Intel Xeon)."]}